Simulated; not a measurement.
{"material": "GaN with Nd on 4.17% of the cation sites, stress-free", "wanted": "its permittivity, stiffness and piezoelectric constants", "series": ["GaN with 2 X on cation sites, in a cell of 48 formula units, stress-free: the element X changes", "GaN with n Nd on cation sites, in a cell of 48 formula units, stress-free: the number n changes"], "method": "Plane-wave PAW DFT in our DFT code, at 0 K, in a neutral periodic cell of 48 formula units, Ga46Nd2N48, with a smooth cutoff centred at 570 eV (510 in HSE06). Structures were searched with the learned potential PET-MAD, and relaxed on the forces of r²SCAN+rVV10. The cations are in one fixed quasi-random arrangement. The cell's a and c are relaxed, and it keeps its hexagonal shape. The 4f shell of Nd is held in the core. Values in r²SCAN, PBEsol, LDA and HSE06 are each relaxed again in that functional, on its own lattice. Gaps are between the last filled and the first empty level on four k-points that include Γ, after a search for lower electronic states. Optical permittivities and Born charges are by perturbation theory, on k-points that our DFT code refines. The ions' harmonic response, the stiffness and the Berry phases are by finite differences on a shifted 2×2×2 k-mesh, and in HSE06 on those four points.", "definitions": "Permittivities are relative and at fixed strain, stiffnesses are at fixed field, and piezoelectric constants are the proper ones. All are those of one domain, with no part from moving walls, hopping defects or a change of phase. Axis 3 is c, from a cation to the anion that it bonds along c, and the tensors are averaged about it. d33f = e33/C33 and e31f = e31 − e33·C13/C33 are a clamped film's, kt² = e33²/(e33² + ε₀·ε33·C33), and the sound speed is the longitudinal one at open circuit. The effective polar frequency is that at which one vibration with all the Born charges' strength would give the ions' part of the permittivity. The shifts are means along axis 3, for a field or a strain along it, and linearity is tested only there. Coordinations are Hoppe's effective ones.", "known_errors": ["Mean errors of r²SCAN+rVV10 against measurements at room temperature, with marks that were set beforehand: undoped wurtzites' stiffness, 5% on 15 values (mark 10%); undoped wurtzites' piezoelectric constants, 17% on 6 values (mark 20%); undoped wurtzites' static permittivity, 8% on 5 values (mark 15%); d33 in wurtzite alloys other than AlScN, 57% on 4 values (mark 30%), which misses; their gain in d33, 37% on 6 changes with doping (mark 50%); wurtzites' optical permittivity, 12% on 11 values (mark 10%) and 37% on 5 changes with doping (mark 50%), which misses.", "For GaN alone, the sizes were off by these amounts: static permittivity +0 to +1% (2 values); stiffness −2 to +5% (5 values); optical permittivity +1% (1 value).", "Most alloys' measured values are films' or resonators', and laboratories differ by up to about half, so that error may not all be the method's. Strained films, GaN's piezoelectric constants and hosts other than AlN, GaN and ZnO weren't checked against measurements.", "Against denser k-meshes, in three alloys, the semilocal permittivities, stiffnesses and e33 moved by 0.2% at most, and the shears' e by under 2%.", "In 8 polar cells VASP, along our DFT code's patterns of shifts, differed on average by 12.6% in the ions' part of ε33, 1.2% in e33 and 0.3% in C33.", "In 12 nitride alloys, the standard deviation between two or three quasi-random arrangements was 0 to 8% in e33, 1 to 12% in d33f and 0 to 5% in ε33."], "phases": {"wurtzite": {"static_permittivity_33": {"r²SCAN+rVV10": 11.16, "r²SCAN": 11.25, "PBEsol": 11.83, "LDA": 11.34, "HSE06": 10.86}, "static_permittivity_11": {"r²SCAN+rVV10": 10.07, "r²SCAN": 10.13, "PBEsol": 10.64, "LDA": 10.24, "HSE06": 9.73}, "optical_permittivity_33": {"r²SCAN+rVV10": 5.72, "r²SCAN": 5.71, "PBEsol": 6.23, "LDA": 6.02, "HSE06": 5.36}, "optical_permittivity_11": {"r²SCAN+rVV10": 5.58, "r²SCAN": 5.57, "PBEsol": 6.07, "LDA": 5.88, "HSE06": 5.24}, "e33_C_per_m2": {"r²SCAN+rVV10": 0.85, "r²SCAN": 0.78, "PBEsol": 0.82, "LDA": 0.89, "HSE06": 0.84}, "e31_C_per_m2": {"r²SCAN+rVV10": -0.45, "r²SCAN": -0.42, "PBEsol": -0.44, "LDA": -0.48, "HSE06": -0.43}, "e15_C_per_m2": {"r²SCAN+rVV10": -0.34, "r²SCAN": -0.31, "PBEsol": -0.32, "LDA": -0.35, "HSE06": -0.32}, "d33_pm_per_V": {"r²SCAN+rVV10": 3.2, "r²SCAN": 3.0, "PBEsol": 3.4, "LDA": 3.4, "HSE06": 3.2}, "d31_pm_per_V": {"r²SCAN+rVV10": -1.7, "r²SCAN": -1.5, "PBEsol": -1.7, "LDA": -1.8, "HSE06": -1.6}, "d15_pm_per_V": {"r²SCAN+rVV10": -3.9, "r²SCAN": -3.5, "PBEsol": -3.9, "LDA": -4.0, "HSE06": -3.5}, "d33f_pm_per_V": {"r²SCAN+rVV10": 2.3, "r²SCAN": 2.15, "PBEsol": 2.37, "LDA": 2.39, "HSE06": 2.29}, "e31f_C_per_m2": {"r²SCAN+rVV10": -0.69, "r²SCAN": -0.63, "PBEsol": -0.67, "LDA": -0.73, "HSE06": -0.66}, "thickness_coupling_kt2_percent": {"r²SCAN+rVV10": 1.9, "r²SCAN": 1.7, "PBEsol": 1.8, "LDA": 2.1, "HSE06": 2.0}, "C33_GPa": {"r²SCAN+rVV10": 369, "r²SCAN": 365, "PBEsol": 347, "LDA": 372, "HSE06": 366}, "C11_GPa": {"r²SCAN+rVV10": 337, "r²SCAN": 334, "PBEsol": 318, "LDA": 339, "HSE06": 340}, "C12_GPa": {"r²SCAN+rVV10": 134, "r²SCAN": 129, "PBEsol": 126, "LDA": 136, "HSE06": 131}, "C13_GPa": {"r²SCAN+rVV10": 103, "r²SCAN": 100, "PBEsol": 98, "LDA": 106, "HSE06": 102}, "C44_GPa": {"r²SCAN+rVV10": 88, "r²SCAN": 89, "PBEsol": 83, "LDA": 87, "HSE06": 92}, "sound_speed_along_c_km_per_s": {"r²SCAN+rVV10": 7.78, "r²SCAN": 7.75, "PBEsol": 7.56, "LDA": 7.73, "HSE06": 7.78}, "gap_eV": {"r²SCAN+rVV10": 2.34, "r²SCAN": 2.33, "PBEsol": 1.87, "LDA": 2.1, "HSE06": 3.17}, "lattice_constants_A": {"r²SCAN+rVV10": [3.207, 5.212], "r²SCAN": [3.215, 5.223], "PBEsol": [3.212, 5.221], "LDA": [3.182, 5.175], "HSE06": [3.216, 5.215]}, "what_explains_them_in_r²SCAN+rVV10": {"c_over_a": 1.625, "mean_u": 0.3773, "least_and_most_buckling_of_a_column_A": [0.46, 0.68], "volume_per_cation_site_A3": 23.22, "density_g_per_cm3": 6.211, "by_element": {"Ga": {"coordination": 4.0, "bond_A": 1.949, "bader_charge_e": 1.66, "born_charge_11_33_e": [2.65, 2.78], "shift_against_N_pm_per_MV_per_cm": 0.24, "shift_against_N_pm_per_percent_of_strain": 0.8}, "Nd": {"coordination": 4.0, "bond_A": 2.27, "bader_charge_e": 1.89, "born_charge_11_33_e": [3.45, 3.67], "shift_against_N_pm_per_MV_per_cm": 0.38, "shift_against_N_pm_per_percent_of_strain": 2.81}, "N": {"coordination": 3.9, "bond_A": 1.952, "bader_charge_e": -1.67, "born_charge_11_33_e": [-2.68, -2.82]}}, "effective_polar_frequency_11_33_per_cm": [539, 513], "ions'_part_of_the_permittivity_33": {"linear": 5.44, "between fields of ±1 MV/cm": 5.44}, "with_the_ions_clamped": {"e33_C_per_m2": -0.89, "C33_GPa": 441}, "ions'_part_of_e33_C_per_m2": {"linear": 1.74, "between strains of ±0.5%": 1.74}}}}, "changes": {"from": "GaN, stress-free", "the wurtzite phase's static permittivity along c": {"r²SCAN+rVV10": 0.62, "r²SCAN": 0.62, "PBEsol": 0.64, "LDA": 0.64, "HSE06": 0.58, "methods_agree_on_the_sign": "yes"}, "the wurtzite phase's e33, in C/m²": {"r²SCAN+rVV10": 0.06, "r²SCAN": 0.05, "PBEsol": 0.07, "LDA": 0.08, "HSE06": 0.07, "methods_agree_on_the_sign": "yes"}, "the wurtzite phase's d33 with its plane clamped, in pm/V": {"r²SCAN+rVV10": 0.34, "r²SCAN": 0.33, "PBEsol": 0.41, "LDA": 0.41, "HSE06": 0.37, "methods_agree_on_the_sign": "yes"}, "the wurtzite phase's thickness coupling kt², in %": {"r²SCAN+rVV10": 0.3, "r²SCAN": 0.3, "PBEsol": 0.3, "LDA": 0.4, "HSE06": 0.4, "methods_agree_on_the_sign": "yes"}, "the wurtzite phase's C33, in GPa": {"r²SCAN+rVV10": -35, "r²SCAN": -34, "PBEsol": -35, "LDA": -37, "HSE06": -35, "methods_agree_on_the_sign": "yes"}}, "r²SCAN+rVV10_structure_of_the_wurtzite_phase": {"cell_A": [[9.622, 0.0, 0.0], [0.0, 11.11, 0.0], [0.0, 0.0, 10.424]], "fractional_positions": {"Ga": "0.9995 0.0018 0.0000; 0.1645 0.2525 0.9995; 0.0031 0.1677 0.2504; 0.1654 0.4197 0.2499; 0.9971 0.9986 0.4997; 0.1647 0.2585 0.4997; 0.0009 0.1666 0.7489; 0.1664 0.4178 0.7497; 0.9993 0.4998 0.0000; 0.1662 0.7472 0.0005; 0.0026 0.6675 0.2497; 0.1607 0.9130 0.2441; 0.9963 0.4993 0.4999; 0.1610 0.7445 0.4989; 0.0011 0.6654 0.7505; 0.1647 0.9149 0.7572; 0.3322 0.0011 0.0021; 0.5010 0.2503 0.0000; 0.3299 0.1744 0.2451; 0.4992 0.4107 0.2491; 0.5019 0.2572 0.4990; 0.3324 0.1690 0.7568; 0.4980 0.4155 0.7506; 0.3331 0.4998 0.0000; 0.4944 0.7509 0.9940; 0.3284 0.6678 0.2498; 0.5000 0.9188 0.2423; 0.3337 0.5008 0.4986; 0.5038 0.7451 0.5083; 0.3313 0.6656 0.7492; 0.5014 0.9178 0.7576; 0.6687 0.0015 0.9999; 0.8342 0.2484 0.9999; 0.6666 0.1657 0.2493; 0.8347 0.4090 0.2488; 0.6715 0.9972 0.4980; 0.8335 0.2471 0.4996; 0.6662 0.1666 0.7487; 0.8354 0.4138 0.7511; 0.6672 0.4938 0.9951; 0.8388 0.7537 0.9950; 0.8394 0.9226 0.2494; 0.6704 0.4957 0.5092; 0.8361 0.7514 0.5081; 0.6678 0.6658 0.7520; 0.8338 0.9190 0.7500", "Nd": "0.3352 0.0009 0.4946; 0.6659 0.6676 0.2504", "N": "0.0023 0.0054 0.1862; 0.1634 0.2553 0.1862; 0.0026 0.1663 0.4392; 0.1638 0.4230 0.4377; 0.0018 0.0000 0.6883; 0.1671 0.2510 0.6885; 0.0008 0.1670 0.9365; 0.1662 0.4180 0.9378; 0.9971 0.5005 0.1884; 0.1656 0.7468 0.1868; 0.9947 0.6631 0.4384; 0.1432 0.9027 0.4281; 0.9992 0.4994 0.6879; 0.1661 0.7501 0.6875; 0.0012 0.6649 0.9365; 0.1651 0.9148 0.9446; 0.3292 0.0044 0.1952; 0.5002 0.2466 0.1864; 0.3327 0.1953 0.4285; 0.5038 0.4222 0.4381; 0.3321 0.0004 0.7136; 0.4989 0.2493 0.6878; 0.3321 0.1690 0.9438; 0.4973 0.4155 0.9369; 0.3346 0.5001 0.1891; 0.4740 0.7611 0.1753; 0.3344 0.6679 0.4394; 0.5266 0.8992 0.4257; 0.3332 0.4997 0.6867; 0.4987 0.7513 0.6956; 0.3306 0.6646 0.9353; 0.5015 0.9192 0.9430; 0.6692 0.0004 0.1867; 0.8357 0.2444 0.1881; 0.6648 0.1654 0.4383; 0.8329 0.4128 0.4383; 0.6655 0.9998 0.6871; 0.8336 0.2483 0.6873; 0.6668 0.1674 0.9370; 0.8362 0.4140 0.9374; 0.6674 0.4746 0.1784; 0.8572 0.7644 0.1784; 0.6717 0.6619 0.4692; 0.8348 0.9159 0.4384; 0.6673 0.4965 0.6963; 0.8355 0.7516 0.6952; 0.6674 0.6661 0.9442; 0.8339 0.9200 0.9360"}}, "run_times": ["one phase's search with PET-MAD, and its r²SCAN+rVV10 relaxations in our DFT code, 2 runs (96 atoms): 166 to 315 s each on 8 vCPUs (AMD EPYC 9755, Intel Xeon).", "r²SCAN+rVV10 relaxations and responses to fields and strains, for 1 phase, in our DFT code (96 atoms): 7,096 s on 16 vCPUs (AMD EPYC 9755).", "the phases relaxed again in r²SCAN, in our DFT code, with steps from PET-MAD (96 atoms): 215 s on 8 vCPUs (Intel Xeon).", "r²SCAN relaxations and responses to fields and strains, for 1 phase, in our DFT code (96 atoms): 6,506 s on 16 vCPUs (Intel Xeon Platinum 8488C).", "the phases relaxed again in PBEsol, in our DFT code, with steps from PET-MAD (96 atoms): 182 s on 8 vCPUs (Intel Xeon).", "PBEsol relaxations and responses to fields and strains, for 1 phase, in our DFT code (96 atoms): 4,123 s on 16 vCPUs (Intel Xeon 6975P-C).", "the phases relaxed again in LDA, in our DFT code, with steps from PET-MAD (96 atoms): 174 s on 8 vCPUs (Intel Xeon).", "LDA relaxations and responses to fields and strains, for 1 phase, in our DFT code (96 atoms): 1,583 s on 16 vCPUs (AMD EPYC).", "HSE06 relaxations and responses to fields and strains, for 1 phase, in our DFT code (96 atoms): 14,949 s on 16 vCPUs (Intel Xeon)."]}